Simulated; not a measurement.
{"formula": "NiMnO2F2", "space_group": "P2/c", "property": "phonon spectrum", "method": {"name": "harmonic phonons by finite displacements in r²SCAN+U", "program": "The DFT code for the forces and phonopy 4.13 for the interpolation, with our own scripts for the force constants and sums", "known_error": "In our tests of r²SCAN on magnetic insulators, mostly with a U, the highest optical frequency at Γ, without any longitudinal shift, was typically 1% from the measured one and at worst 35% (17 crystals), and the entropy, which lacks the spins' part, up to 22% too low (4)."}, "notes": ["The force constants are from frozen waves at 8 distinct wavevectors, on a superlattice that is at least 8 Å across.", "The LO–TO splitting is from Born charges and ε∞ found by perturbation theory with PBEsol+U, on the crystal as relaxed in PBEsol+U, with a U of 3.9 eV on Mn and 6.2 eV on Ni, so the longitudinal modes and the highest frequency are less sure than the rest.", "The optical frequencies at Γ are without the shift of the longitudinal modes.", "On a superlattice under 10 Å across the displacements may be off by 5% or more, since it has few of the long waves on which they rest.", "The sums over the modes are given whether or not the crystal survives to each temperature, and leave out anharmonicity, thermal expansion and the spins' part.", "An instability between the calculated wavevectors could be missed, as could a weak one to a uniform strain.", "The Debye temperature is that of a Debye spectrum with the same mean frequency, and can lie far from the usual one, which rests on the sound waves.", "The dispersion's lines are in the reciprocal axes of the conventional cell, and run from Γ up to the wave that doubles the primitive cell. A point with * is interpolated, which is least sure for the lowest branches, and can make a real mode imaginary. At ζ = 0 the longitudinal modes have their shift for that direction. On a superlattice under 10 Å across, a low mode with * can be off by half or more, as one was in our test of HfVGe.", "Wavevectors q are in the reciprocal axes of the conventional cell.", "The remaining notes are on the crystal's structure and ground state.", "In our tests on oxides, the gap in r²SCAN with a U missed measured ones by 0.5 eV on average, and was about as often too wide as too narrow.", "r²SCAN+U can choose the wrong magnetic order, or give one to a crystal that really has none."], "values": {"has_imaginary_modes": false, "highest_frequency_cm-1": 732, "optical_frequencies_at_gamma_cm-1": [162, 179, 190, 192, 229, 244, 252, 256, 262, 264, 279, 310, 310, 319, 339, 351, 352, 364, 381, 388, 392, 395, 415, 452, 467, 557, 564, 574, 637, 661, 690, 705, 719], "highest_longitudinal_frequency_at_gamma_cm-1": 730, "frequencies_at_zone_boundary_cm-1": {"q = (0, 1/2, 0)": [94, 116, 131, 141, 179, 199, 202, 225, 238, 241, 256, 272, 282, 293, 299, 303, 330, 330, 339, 363, 366, 372, 382, 384, 405, 444, 465, 505, 552, 563, 575, 640, 657, 702, 722, 732], "q = (1/2, 1/2, 0)": [117, 121, 148, 150, 183, 189, 204, 220, 240, 243, 247, 260, 275, 292, 292, 302, 305, 336, 351, 358, 374, 376, 384, 404, 418, 428, 452, 462, 568, 569, 579, 625, 692, 696, 713, 717], "q = (0, 0, 1/2)": [120, 120, 134, 134, 179, 179, 198, 198, 227, 227, 258, 258, 269, 269, 320, 320, 331, 331, 357, 357, 377, 377, 388, 388, 404, 404, 446, 446, 564, 564, 658, 658, 698, 698, 722, 722], "q = (1/2, 0, 0)": [130, 134, 154, 166, 183, 191, 195, 218, 222, 230, 247, 250, 261, 265, 301, 313, 317, 341, 341, 349, 378, 385, 390, 402, 428, 429, 442, 450, 568, 569, 575, 624, 685, 713, 722, 726], "q = (1/2, 0, 1/2)": [132, 132, 166, 166, 170, 170, 203, 203, 235, 235, 262, 262, 264, 264, 307, 307, 321, 321, 354, 354, 363, 363, 400, 400, 411, 411, 446, 446, 563, 563, 651, 651, 689, 689, 711, 711], "q = (0, 1/2, 1/2)": [151, 151, 160, 160, 183, 183, 209, 209, 227, 227, 251, 251, 288, 288, 313, 313, 318, 318, 352, 352, 366, 366, 388, 388, 405, 405, 446, 446, 562, 562, 661, 661, 684, 684, 726, 726], "q = (1/2, 1/2, 1/2)": [159, 159, 160, 160, 172, 172, 194, 194, 218, 218, 256, 256, 276, 276, 317, 317, 333, 333, 347, 347, 359, 359, 394, 394, 426, 426, 448, 448, 563, 563, 650, 650, 676, 676, 711, 711]}, "dispersion_cm-1": {"(ζ, 0, 0)": {"ζ = 0": [0, 0, 0, 162, 179, 190, 192, 230, 244, 256, 262, 264, 269, 279, 310, 311, 326, 339, 351, 352, 381, 386, 388, 395, 413, 415, 452, 467, 557, 565, 574, 637, 690, 705, 719, 724], "ζ = 1/4*": [75, 80, 112, 169, 181, 190, 190, 225, 234, 251, 256, 256, 272, 275, 296, 309, 319, 342, 349, 354, 377, 382, 386, 402, 421, 423, 448, 459, 562, 567, 575, 631, 687, 710, 720, 725], "ζ = 1/2": [130, 134, 154, 166, 183, 191, 195, 218, 222, 230, 247, 250, 261, 265, 301, 313, 317, 341, 341, 349, 378, 385, 390, 402, 428, 429, 442, 450, 568, 569, 575, 624, 685, 713, 722, 726]}, "(0, ζ, 0)": {"ζ = 0": [0, 0, 0, 162, 179, 190, 192, 229, 244, 252, 262, 264, 268, 286, 310, 311, 319, 339, 351, 364, 364, 388, 389, 392, 395, 452, 467, 490, 557, 564, 574, 641, 661, 705, 719, 730], "ζ = 1/4*": [55, 67, 104, 151, 180, 196, 205, 208, 245, 256, 263, 267, 276, 278, 310, 311, 322, 339, 341, 359, 368, 382, 384, 387, 401, 449, 465, 499, 555, 563, 574, 640, 659, 703, 721, 731], "ζ = 1/2": [94, 116, 131, 141, 179, 199, 202, 225, 238, 241, 256, 272, 282, 293, 299, 303, 330, 330, 339, 363, 366, 372, 382, 384, 405, 444, 465, 505, 552, 563, 575, 640, 657, 702, 722, 732]}, "(0, 0, ζ)": {"ζ = 0": [0, 0, 0, 162, 179, 190, 192, 230, 244, 252, 256, 262, 264, 279, 310, 311, 321, 339, 351, 352, 378, 381, 388, 395, 400, 415, 452, 467, 557, 574, 637, 660, 690, 705, 713, 719], "ζ = 1/4*": [64, 68, 124, 169, 169, 183, 191, 218, 220, 238, 245, 261, 268, 296, 307, 320, 326, 327, 357, 358, 376, 381, 385, 397, 402, 419, 432, 462, 558, 570, 649, 660, 689, 709, 713, 723], "ζ = 1/2": [120, 120, 134, 134, 179, 179, 198, 198, 227, 227, 258, 258, 269, 269, 320, 320, 331, 331, 357, 357, 377, 377, 388, 388, 404, 404, 446, 446, 564, 564, 658, 658, 698, 698, 722, 722]}}, "density_of_states": {"bin_width_cm-1": 40, "percent_of_modes": [0, 1, 2, 6, 9, 9, 10, 9, 10, 10, 8, 5, 0, 1, 5, 2, 4, 8, 2]}, "mean_frequency_cm-1": 369, "mean_frequency_by_element_cm-1": {"Ni": 229, "Mn": 346, "O": 500, "F": 320}, "debye_temperature_of_the_mean_frequency_K": 708, "widest_gap_cm-1": 47, "branch_groups": [{"branches": 28, "range_cm-1": [0, 505], "kinetic_energy_percent": {"F": 42, "Ni": 21, "O": 19, "Mn": 18}}, {"branches": 8, "range_cm-1": [552, 732], "kinetic_energy_percent": {"O": 85, "Mn": 13}}], "zero_point_energy_meV_per_atom": 68.7, "vibrational_free_energy_meV_per_atom": {"50 K": 69, "100 K": 68, "200 K": 61, "298 K": 47, "600 K": -32, "1000 K": -192}, "vibrational_entropy_J_per_K_mol_atoms": {"50 K": 0.5, "100 K": 3.0, "200 K": 10.3, "298 K": 17.1, "600 K": 32.0, "1000 K": 44.2}, "isochoric_heat_capacity_J_per_K_mol_atoms": {"50 K": 1.5, "100 K": 6.5, "200 K": 14.7, "298 K": 18.9, "600 K": 23.1, "1000 K": 24.2}, "isochoric_specific_heat_at_298_K_J_per_g_K": 0.619, "mean_on_site_force_constant_N_per_m": {"Ni": 210, "Mn": 484, "O": 270, "F": 125}, "rms_displacement_along_one_axis_at_298_K_Å": {"Ni": 0.065, "Mn": 0.057, "O": 0.072, "F": 0.082}, "rms_displacement_along_one_axis_at_0_K_Å": {"Ni": 0.038, "Mn": 0.035, "O": 0.052, "F": 0.056}, "rms_displacement_by_axis_at_298_K_Å": {"Ni": {"a": 0.066, "b": 0.065, "c": 0.064}, "Mn": {"a": 0.06, "b": 0.058, "c": 0.053}, "O": {"a": 0.075, "b": 0.076, "c": 0.066}, "F": {"a": 0.086, "b": 0.079, "c": 0.08}}}, "structure": {"cell": {"a": 4.48, "b": 5.483, "c": 4.939, "beta": 89.86}, "sites": [["Ni", "2e", 0, 0.1668, 0.25], ["Mn", "2f", 0.5, 0.6163, 0.25], ["O", "4g", 0.2779, 0.3928, 0.4291], ["F", "4g", 0.2432, 0.1228, 0.9018]], "relaxed_in": "r²SCAN+U (U = 2.4 eV on Ni and 1.7 eV on Mn)", "starting_structure": "a calculated one, made by putting other elements into a structure from the Materials Project or the Crystallography Open Database and relaxing it with the learned potential PET-OMat"}, "ground_state": {"method": "r²SCAN+U", "program": "dft", "energy_above_hull_meV_per_atom": 42, "magnetic_order": "antiferromagnetic"}, "notes_on_the_results": {"notes": ["The zone's boundary is listed only where a wave doubles the cell. The softest mode there has 44% of its kinetic energy on Mn, 30% on O and 17% on Ni.", "The forces are those of its calculated antiferromagnetic order at 0 K."]}, "run_times": {"this_property": ["r²SCAN+U single point, 85 runs (spin-polarised): from 18 s (24 atoms, 128 k-points) to 1.9 min (48 atoms, 64 k-points) on 16 vCPUs, summing to 68 min.", "PBEsol+U single point (24 atoms, 48 k-points, spin-polarised): 15 s on 4 vCPUs (AMD EPYC).", "PBEsol+U single point (24 atoms, 168 k-points, spin-polarised): 15 s on 16 vCPUs (AMD EPYC).", "PBEsol+U relaxation (24 atoms, 48 k-points, spin-polarised, 6 steps): 14 s on 16 vCPUs (AMD EPYC).", "PBEsol+U single point with band energies, 3 runs (24 atoms, 168 k-points, spin-polarised): from 14 s (bands at 15 k-points) to 33 s (bands at 120 k-points) on 16 vCPUs, summing to 69 s.", "PBEsol+U DFPT permittivity and Born charges with their ground state (24 atoms, 60 k-points, further k-points of its own for the field's response, spin-polarised): 86 s on 16 vCPUs (AMD EPYC).", "phonopy, phonon spectrum and thermal properties from given force constants (12 atoms): 5 s on 4 vCPUs (AMD EPYC).", "phonopy, phonon density of states from given force constants (12 atoms): 3 s on 4 vCPUs (AMD EPYC).", "phonopy, phonon dispersion from given force constants (12 atoms): 2 s on 4 vCPUs (AMD EPYC).", "Together these used 19 vCPU-hours."]}}